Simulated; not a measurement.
{"formula": "Cs2Mg(SCN)4·2H2O", "space_group": "C2/c", "property": "electronic permittivity and Born charges", "method": {"name": "HSE06 perturbation theory, with the ions held, on the structure from r²SCAN+rVV10", "program": "dft", "known_error": "In our tests of HSE06 on 19 crystals without moments, the electronic permittivity was typically 2% from the measured one, and at worst 35% too low, but no tested crystal was molecular or hydrogen-bonded."}, "notes": ["The indices and the reflectance, at normal incidence, hold well below the gap and above the vibrations, and the polarisability is by Clausius and Mossotti's relation. A single permittivity is a mean over directions, and the single index and the reflectance follow from the mean electronic permittivity. The principal indices are listed lowest first, and the birefringence is their spread.", "Tensors have x along a and y in the plane of a and b, and a Born tensor is that of the atom at its site's listed position, with a row for each direction of the field. An element's sites are numbered in the structure's order.", "The structure's stability wasn't tested in HSE06.", "The remaining notes are on the crystal's structure and ground state.", "The gap in r²SCAN+rVV10 is typically 20 to 30% too narrow, by our tests."], "structure": {"cell": {"a": 15.512, "b": 11.355, "c": 11.187, "beta": 133.22}, "sites": [["Cs", "8f", 0.1472, 0.3679, 0.1597], ["Mg", "4a", 0, 0, 0], ["C", "8f", 0.0973, 0.2413, 0.4668], ["C", "8f", 0.2422, 0.1211, 0.117], ["O", "8f", 0.1078, 0.0525, 0.7471], ["N", "8f", 0.0553, 0.1512, 0.4578], ["N", "8f", 0.1484, 0.0911, 0.0616], ["H", "8f", 0.108, 0.1349, 0.772], ["H", "8f", 0.1119, 0.0067, 0.8238], ["S", "8f", 0.1267, 0.3417, 0.8045], ["S", "8f", 0.1523, 0.3674, 0.4817]], "relaxed_in": "r²SCAN+rVV10", "starting_structure": "a calculated one from the Materials Cloud three-dimensional crystals database, as copied in the data set Massive Atomic Diversity"}, "values": {"electronic_permittivity": 2.83, "refractive_index": 1.68, "principal_refractive_indices": [1.579, 1.72, 1.747], "birefringence": 0.168, "reflectance_below_the_gap": 0.065, "electronic_polarisability_Å3_per_formula_unit": 32.5, "electronic_permittivity_tensor": [[3.01, 0, 0.15], [0, 2.96, 0], [0.15, 0, 2.54]], "born_charges_e": [{"site": "Cs", "mean": 1.31, "tensor": [[1.35, -0.1, -0.09], [0.03, 1.29, -0.09], [-0.03, -0.02, 1.29]]}, {"site": "Mg", "mean": 2.78, "tensor": [[3.14, -0.04, 0.38], [-0.25, 3.03, 0.1], [0.42, 0.08, 2.18]]}, {"site": "C1", "mean": 0.84, "tensor": [[0.54, 1.15, 0.13], [1.2, 2.04, 0.2], [0.01, 0.03, -0.07]]}, {"site": "C2", "mean": 0.8, "tensor": [[1.98, 0.7, 0.89], [0.59, 0.04, 0.24], [0.88, 0.26, 0.38]]}, {"site": "O", "mean": -1.16, "tensor": [[-0.94, -0.11, -0.2], [-0.03, -1.47, -0.06], [-0.1, -0.07, -1.07]]}, {"site": "N1", "mean": -1.37, "tensor": [[-1.24, -0.71, -0.17], [-0.8, -2.21, -0.04], [-0.07, 0.06, -0.65]]}, {"site": "N2", "mean": -1.32, "tensor": [[-2.09, -0.42, -0.66], [-0.32, -0.95, -0.2], [-0.62, -0.21, -0.91]]}, {"site": "H1", "mean": 0.6, "tensor": [[0.32, 0.15, 0.08], [0.05, 1.07, 0.04], [0.03, 0.11, 0.4]]}, {"site": "H2", "mean": 0.52, "tensor": [[0.43, 0.04, 0.13], [0.02, 0.61, 0], [0, -0.02, 0.53]]}, {"site": "S1", "mean": -0.83, "tensor": [[-1.19, -0.34, -0.31], [-0.3, -0.68, -0.11], [-0.34, -0.13, -0.6]]}, {"site": "S2", "mean": -0.79, "tensor": [[-0.73, -0.43, 0], [-0.45, -1.26, -0.08], [0.04, -0.02, -0.4]]}]}, "ground_state": {"method": "r²SCAN+rVV10", "program": "dft", "energy_above_hull_meV_per_atom": 99, "magnetic_order": "none"}, "run_times": {"this_property": ["HSE06 single point (42 atoms, 4 k-points): 31 s on 16 vCPUs (Intel Xeon).", "HSE06 DFPT permittivity and Born charges with their ground state (42 atoms, 4 k-points, further k-points of its own for the field's response): 2.1 min on 32 vCPUs (Intel Xeon).", "Together these used 75 vCPU-minutes."]}}